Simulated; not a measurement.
{"material": "monolayer h-BN on ZrSiS", "family": "monolayer boron nitride on conductors", "design": {"channel": "h-BN", "contact": "ZrSiS", "face": null}, "system": "monolayer h-BN on ZrSiS", "channel": "h-BN", "contact": "ZrSiS", "contact_structure": "ZrSiS type", "contact_face": "(001)", "method": "One unstrained sheet on a slab of the contact, relaxed in r²SCAN+rVV10 by our DFT code, with 0.1 eV of Gaussian smearing, from a structure that the learned potential PET-MAD had chosen and relaxed. The free sheet's HSE06 band edges, with spin–orbit shifts from r²SCAN in VASP, are placed by the electrostatic potential at the sheet's innermost atoms. The values are the cells' weighted mean.", "check_against_measurements": {"summary": "Against published spectra on nine clean conductors (graphite, and faces of Cu, Ni, Pt, Ir, Rh and Ru, such as those of Fernandez et al.), the hole barriers were all too low, by 0.49 eV on average. The change from one contact to another was 0.40 eV off (root mean square), against 0.93 for predicting no change, or 0.39 against 0.52 without Ni. Rh counts at the upper of its two bands, and Ru at an upper band that was read by eye from a figure of Brugger et al. (2008). With the value that they state, the change is 1.14 eV off, against 1.44. A tenth measured contact gave no result. The other properties, the metallic compounds and the layered conductors but graphite weren't compared. These figures are from single relaxations, with no second start close to the contact.", "properties": {"hole barrier": {"bar": "missed, with an error in a change of 1.14 eV if Ru counts at its source's own value, against a bar of 0.40 and 1.44 for predicting no change, though the least resolved change rests on the 0.40 eV that its upper band gives", "least_change_taken_as_resolved": "0.4 eV"}}}, "known_limit": "A grown sheet's large moiré, with its tightly and loosely bound regions, isn't represented. Free h-BN's calculated conduction edge lies at Γ and near the vacuum level, so it is probably a diffuse state outside the sheet, which a contact would move. It was shifted rigidly all the same. The barrier to the sheet's own band at K is about 0.5 eV higher. The relaxation finds one minimum, from a learned potential's choice, though the sheet may have both a close one and a distant one.", "limits": "This is an ideal, clean and static contact to an undoped sheet, unlike a metal that is evaporated straight onto one. The free sheet's edges are moved rigidly, which leaves out the contact's screening of the gap and the mixing of their states. Barriers read from transistors can be far lower. Only pure Fe, Co and Ni have spin, and no charge density wave is looked for. The sheet can shift one thin slab's work function by up to about 0.3 eV.", "definitions": "The electron barrier is the sheet's conduction edge less the Fermi level, and the hole barrier the Fermi level less its valence edge. The spacing is between the two facing planes of atoms. The work of separation parts the two without letting either relax.", "free_sheet": {"structure": "honeycomb", "lattice_A": [2.499, 2.499], "ionisation_energy_eV": 6.576, "electron_affinity_eV": 0.955}, "values": {"electron_barrier_eV": 3.655, "hole_barrier_eV": 1.966, "work_function_of_slab_underside_eV": 4.849, "vacuum_level_change_on_adding_sheet_eV": -0.188, "rigid_work_of_separation_J_per_m2": 0.278, "spacing_between_outer_planes_A": 3.37}, "cells": [{"contact_thickness": "2 layers", "contact_strains": [-0.0031, -0.0133], "area_A2": 86.56, "weight": 0.668, "values": {"electron_barrier_eV": 3.645, "hole_barrier_eV": 1.976, "work_function_of_slab_underside_eV": 4.835, "vacuum_level_change_on_adding_sheet_eV": -0.185, "rigid_work_of_separation_J_per_m2": 0.279, "spacing_between_outer_planes_A": 3.37}, "largest_force_eV_per_A": 0.004, "structure_from_learned_potential": {"cell_A": [[-4.999, 0.0, 0.0], [-2.499, -17.317, 0.0], [0.0, 0.0, 31.98]], "symbols": ["B", "N", "B", "N", "B", "N", "B", "N", "B", "N", "B", "N", "B", "N", "B", "N", "B", "N", "B", "N", "B", "N", "B", "N", "B", "N", "B", "N", "B", "N", "B", "N", "S", "S", "S", "S", "S", "S", "S", "Zr", "Zr", "Zr", "Zr", "Zr", "Zr", "Zr", "Si", "Si", "Si", "Si", "Si", "Si", "Si", "Si", "Si", "Si", "Si", "Si", "Si", "Si", "Zr", "Zr", "Zr", "Zr", "Zr", "Zr", "Zr", "S", "S", "S", "S", "S", "S", "S", "S", "S", "S", "S", "S", "S", "S", "Zr", "Zr", "Zr", "Zr", "Zr", "Zr", "Zr", "Si", "Si", "Si", "Si", "Si", "Si", "Si", "Si", "Si", "Si", "Si", "Si", "Si", "Si", "Zr", "Zr", "Zr", "Zr", "Zr", "Zr", "Zr", "S", "S", "S", "S", "S", "S", "S"], "positions_A": [[-10.662, -21.882, 24.963], [-10.66, -20.441, 24.972], [-8.161, -21.884, 24.937], [-8.161, -20.441, 24.93], [-9.411, -19.72, 24.936], [-9.411, -18.276, 24.935], [-10.662, -17.556, 24.952], [-10.66, -16.113, 24.951], [-6.91, -19.719, 24.958], [-6.911, -18.277, 24.967], [-8.161, -17.555, 24.941], [-8.161, -16.112, 24.945], [-9.41, -15.39, 24.943], [-9.41, -13.947, 24.954], [-6.91, -15.392, 24.946], [-6.912, -13.948, 24.939], [-8.161, -13.225, 24.945], [-8.162, -11.781, 24.958], [-9.41, -11.06, 24.951], [-9.411, -9.617, 24.968], [-5.662, -13.227, 24.942], [-5.662, -11.783, 24.935], [-6.912, -11.062, 24.937], [-6.912, -9.618, 24.93], [-8.162, -8.895, 24.957], [-8.161, -7.452, 24.975], [-5.661, -8.897, 24.935], [-5.661, -7.453, 24.928], [-6.912, -6.732, 24.936], [-6.912, -5.289, 24.929], [-4.41, -6.73, 24.963], [-4.412, -5.288, 24.98], [-4.994, -4.95, 21.488], [-2.503, -2.476, 21.488], [0.005, -0.001, 21.49], [-4.997, -9.897, 21.486], [-2.499, -7.424, 21.485], [-4.999, -14.844, 21.489], [-2.497, -12.37, 21.488], [-2.494, -4.949, 20.502], [-4.999, -2.475, 20.504], [-2.495, -0.0, 20.507], [-2.495, -9.897, 20.502], [-4.998, -7.424, 20.502], [-2.497, -14.842, 20.506], [-4.996, -12.368, 20.503], [-3.749, -3.711, 18.333], [-1.249, -1.237, 18.334], [-6.248, -16.08, 18.335], [-3.748, -8.659, 18.333], [-1.248, -6.186, 18.332], [-3.748, -13.606, 18.334], [-6.248, -11.133, 18.333], [-3.748, -6.184, 18.333], [-1.249, -3.71, 18.333], [-3.748, -1.236, 18.334], [-3.748, -11.132, 18.333], [-6.248, -8.658, 18.332], [-3.748, -16.078, 18.334], [-6.247, -13.605, 18.334], [-4.999, -4.948, 16.155], [-2.499, -2.474, 16.155], [0.0, 0.0, 16.155], [-4.999, -9.895, 16.155], [-2.499, -7.421, 16.155], [-4.999, -14.843, 16.155], [-2.499, -12.369, 16.155], [-2.499, -4.948, 15.25], [-4.999, -2.474, 15.25], [-2.499, 0.0, 15.25], [-2.499, -9.895, 15.25], [-4.999, -7.421, 15.25], [-2.499, -14.843, 15.25], [-4.999, -12.369, 15.25], [-4.999, -4.948, 13.242], [-2.499, -2.474, 13.242], [0.0, 0.0, 13.242], [-4.999, -9.895, 13.242], [-2.499, -7.421, 13.242], [-4.999, -14.843, 13.242], [-2.499, -12.369, 13.242], [-2.499, -4.948, 12.336], [-4.999, -2.474, 12.336], [-2.499, 0.0, 12.336], [-2.499, -9.895, 12.336], [-4.999, -7.421, 12.336], [-2.499, -14.843, 12.336], [-4.999, -12.369, 12.336], [-3.749, -3.711, 10.155], [-1.25, -1.237, 10.155], [-6.249, -16.08, 10.155], [-3.749, -8.658, 10.155], [-1.25, -6.184, 10.155], [-3.749, -13.606, 10.155], [-6.249, -11.132, 10.155], [-3.749, -6.184, 10.155], [-1.25, -3.711, 10.155], [-3.749, -1.237, 10.155], [-3.749, -11.132, 10.155], [-6.249, -8.658, 10.155], [-3.749, -16.08, 10.155], [-6.249, -13.606, 10.155], [-4.999, -4.948, 7.978], [-2.499, -2.474, 7.978], [0.0, 0.0, 7.978], [-4.999, -9.895, 7.978], [-2.499, -7.421, 7.978], [-4.999, -14.843, 7.978], [-2.499, -12.369, 7.978], [-2.499, -4.948, 7.0], [-4.999, -2.474, 7.0], [-2.499, 0.0, 7.0], [-2.499, -9.895, 7.0], [-4.999, -7.421, 7.0], [-2.499, -14.843, 7.0], [-4.999, -12.369, 7.0]]}, "structure_after_dft": {"cell_A": [[-4.999, 0.0, 0.0], [-2.499, -17.317, 0.0], [0.0, 0.0, 31.98]], "symbols": ["B", "N", "B", "N", "B", "N", "B", "N", "B", "N", "B", "N", "B", "N", "B", "N", "B", "N", "B", "N", "B", "N", "B", "N", "B", "N", "B", "N", "B", "N", "B", "N", "S", "S", "S", "S", "S", "S", "S", "Zr", "Zr", "Zr", "Zr", "Zr", "Zr", "Zr", "Si", "Si", "Si", "Si", "Si", "Si", "Si", "Si", "Si", "Si", "Si", "Si", "Si", "Si", "Zr", "Zr", "Zr", "Zr", "Zr", "Zr", "Zr", "S", "S", "S", "S", "S", "S", "S", "S", "S", "S", "S", "S", "S", "S", "Zr", "Zr", "Zr", "Zr", "Zr", "Zr", "Zr", "Si", "Si", "Si", "Si", "Si", "Si", "Si", "Si", "Si", "Si", "Si", "Si", "Si", "Si", "Zr", "Zr", "Zr", "Zr", "Zr", "Zr", "Zr", "S", "S", "S", "S", "S", "S", "S"], "positions_A": [[-10.66, -21.885, 24.907], [-10.66, -20.443, 24.908], [-8.158, -21.886, 24.888], [-8.16, -20.442, 24.872], [-9.41, -19.721, 24.874], [-9.409, -18.277, 24.864], [-10.66, -17.556, 24.873], [-10.659, -16.113, 24.869], [-6.909, -19.721, 24.89], [-6.91, -18.278, 24.887], [-8.159, -17.556, 24.866], [-8.16, -16.112, 24.867], [-9.41, -15.39, 24.868], [-9.409, -13.947, 24.884], [-6.91, -15.392, 24.866], [-6.91, -13.948, 24.864], [-8.16, -13.225, 24.881], [-8.16, -11.782, 24.905], [-9.409, -11.061, 24.9], [-9.409, -9.618, 24.927], [-5.66, -13.227, 24.871], [-5.66, -11.783, 24.872], [-6.911, -11.063, 24.882], [-6.91, -9.619, 24.879], [-8.161, -8.896, 24.914], [-8.16, -7.454, 24.933], [-5.659, -8.898, 24.893], [-5.66, -7.455, 24.886], [-6.911, -6.734, 24.894], [-6.91, -5.29, 24.88], [-4.41, -6.732, 24.918], [-4.41, -5.29, 24.929], [-5.0, -4.947, 21.519], [-2.499, -2.473, 21.518], [-0.0, 0.0, 21.518], [-5.0, -9.896, 21.519], [-2.498, -7.422, 21.519], [-4.999, -14.843, 21.517], [-2.499, -12.37, 21.518], [-2.499, -4.948, 20.525], [-5.0, -2.474, 20.524], [-2.499, -0.0, 20.524], [-2.499, -9.895, 20.525], [-5.0, -7.422, 20.525], [-2.5, -14.843, 20.524], [-4.999, -12.369, 20.524], [-3.749, -3.711, 18.354], [-1.25, -1.237, 18.354], [-6.248, -16.08, 18.354], [-3.749, -8.658, 18.354], [-1.25, -6.184, 18.354], [-3.749, -13.606, 18.354], [-6.249, -11.132, 18.354], [-3.749, -6.185, 18.354], [-1.25, -3.711, 18.354], [-3.749, -1.237, 18.354], [-3.749, -11.132, 18.354], [-6.249, -8.658, 18.354], [-3.749, -16.08, 18.353], [-6.249, -13.606, 18.354], [-4.999, -4.948, 16.16], [-2.499, -2.474, 16.16], [0.0, 0.0, 16.16], [-4.999, -9.895, 16.16], [-2.499, -7.421, 16.16], [-4.999, -14.843, 16.16], [-2.499, -12.369, 16.16], [-2.499, -4.948, 15.264], [-4.999, -2.474, 15.264], [-2.499, 0.0, 15.264], [-2.499, -9.895, 15.264], [-4.999, -7.421, 15.264], [-2.499, -14.843, 15.264], [-4.999, -12.369, 15.264], [-4.999, -4.948, 13.275], [-2.499, -2.474, 13.275], [0.0, 0.0, 13.275], [-4.999, -9.895, 13.275], [-2.499, -7.421, 13.275], [-4.999, -14.843, 13.275], [-2.499, -12.369, 13.275], [-2.499, -4.948, 12.38], [-4.999, -2.474, 12.38], [-2.499, 0.0, 12.38], [-2.499, -9.895, 12.38], [-4.999, -7.421, 12.38], [-2.499, -14.843, 12.38], [-4.999, -12.369, 12.38], [-3.749, -3.711, 10.186], [-1.25, -1.237, 10.186], [-6.249, -16.08, 10.186], [-3.749, -8.658, 10.186], [-1.25, -6.184, 10.186], [-3.749, -13.606, 10.186], [-6.249, -11.132, 10.186], [-3.749, -6.184, 10.186], [-1.25, -3.711, 10.186], [-3.749, -1.237, 10.186], [-3.749, -11.132, 10.186], [-6.249, -8.658, 10.186], [-3.749, -16.08, 10.186], [-6.249, -13.606, 10.186], [-4.999, -4.948, 8.015], [-2.499, -2.474, 8.015], [0.0, 0.0, 8.015], [-4.999, -9.895, 8.015], [-2.499, -7.421, 8.015], [-4.999, -14.843, 8.015], [-2.499, -12.369, 8.015], [-2.499, -4.948, 7.016], [-4.999, -2.474, 7.016], [-2.499, 0.0, 7.016], [-2.499, -9.895, 7.016], [-4.999, -7.421, 7.016], [-2.499, -14.843, 7.016], [-4.999, -12.369, 7.016]]}}, {"contact_thickness": "2 layers", "contact_strains": [0.0361, -0.0031], "area_A2": 64.92, "weight": 0.332, "values": {"electron_barrier_eV": 3.676, "hole_barrier_eV": 1.945, "work_function_of_slab_underside_eV": 4.877, "vacuum_level_change_on_adding_sheet_eV": -0.195, "rigid_work_of_separation_J_per_m2": 0.277, "spacing_between_outer_planes_A": 3.37}, "largest_force_eV_per_A": 0.01, "structure_from_learned_potential": {"cell_A": [[4.999, 0.0, 0.0], [-2.499, 12.987, 0.0], [0.0, 0.0, 31.725]], "symbols": ["B", "N", "B", "N", "B", "N", "B", "N", "B", "N", "B", "N", "B", "N", "B", "N", "B", "N", "B", "N", "B", "N", "B", "N", "S", "S", "S", "S", "S", "Zr", "Zr", "Zr", "Zr", "Zr", "Si", "Si", "Si", "Si", "Si", "Si", "Si", "Si", "Si", "Si", "Zr", "Zr", "Zr", "Zr", "Zr", "S", "S", "S", "S", "S", "S", "S", "S", "S", "S", "Zr", "Zr", "Zr", "Zr", "Zr", "Si", "Si", "Si", "Si", "Si", "Si", "Si", "Si", "Si", "Si", "Zr", "Zr", "Zr", "Zr", "Zr", "S", "S", "S", "S", "S"], "positions_A": [[1.226, 9.461, 24.677], [1.226, 10.905, 24.685], [3.725, 9.461, 24.679], [3.724, 10.905, 24.688], [2.475, 11.628, 24.703], [2.475, 13.071, 24.724], [1.227, 13.792, 24.685], [1.226, 15.234, 24.681], [-0.024, 15.954, 24.666], [-0.024, 17.398, 24.672], [4.975, 11.623, 24.675], [4.975, 13.069, 24.663], [3.724, 13.791, 24.685], [3.724, 15.234, 24.68], [2.475, 15.957, 24.699], [2.475, 17.398, 24.725], [1.227, 18.12, 24.696], [1.226, 19.562, 24.695], [-0.024, 20.284, 24.683], [-0.024, 21.728, 24.691], [3.724, 18.12, 24.696], [3.725, 19.562, 24.693], [2.475, 20.282, 24.686], [2.476, 21.727, 24.669], [2.502, 2.592, 21.215], [0.003, -0.004, 21.216], [2.502, 7.788, 21.215], [0.002, 5.196, 21.22], [0.002, 10.389, 21.214], [0.004, 2.595, 20.273], [0.004, 12.986, 20.268], [0.004, 7.794, 20.268], [2.504, 5.194, 20.265], [2.503, 10.389, 20.268], [1.251, 1.297, 18.119], [1.251, 11.687, 18.118], [1.251, 6.493, 18.118], [3.751, 3.894, 18.118], [-1.249, 9.09, 18.118], [1.251, 3.897, 18.119], [3.751, 1.3, 18.119], [1.252, 9.093, 18.118], [3.751, 6.496, 18.118], [-1.248, 11.69, 18.118], [2.499, 2.598, 15.958], [0.0, 0.0, 15.958], [2.499, 7.792, 15.958], [0.0, 5.195, 15.958], [0.0, 10.39, 15.958], [0.0, 2.598, 15.086], [0.0, 12.987, 15.086], [0.0, 7.792, 15.086], [2.499, 5.195, 15.086], [2.499, 10.39, 15.086], [2.499, 2.598, 13.128], [0.0, 0.0, 13.128], [2.499, 7.792, 13.128], [0.0, 5.195, 13.128], [0.0, 10.39, 13.128], [0.0, 2.598, 12.258], [0.0, 12.987, 12.258], [0.0, 7.792, 12.258], [2.499, 5.195, 12.258], [2.499, 10.39, 12.258], [1.25, 1.299, 10.095], [1.25, 11.689, 10.095], [1.25, 6.494, 10.095], [3.749, 3.896, 10.095], [-1.25, 9.091, 10.095], [1.25, 3.896, 10.095], [3.749, 1.299, 10.095], [1.25, 9.091, 10.095], [3.749, 6.494, 10.095], [-1.25, 11.689, 10.095], [2.499, 2.598, 7.936], [0.0, 0.0, 7.936], [2.499, 7.792, 7.936], [0.0, 5.195, 7.936], [0.0, 10.39, 7.936], [0.0, 2.598, 7.0], [0.0, 12.987, 7.0], [0.0, 7.792, 7.0], [2.499, 5.195, 7.0], [2.499, 10.39, 7.0]]}, "structure_after_dft": {"cell_A": [[4.999, 0.0, 0.0], [-2.499, 12.987, 0.0], [0.0, 0.0, 31.725]], "symbols": ["B", "N", "B", "N", "B", "N", "B", "N", "B", "N", "B", "N", "B", "N", "B", "N", "B", "N", "B", "N", "B", "N", "B", "N", "S", "S", "S", "S", "S", "Zr", "Zr", "Zr", "Zr", "Zr", "Si", "Si", "Si", "Si", "Si", "Si", "Si", "Si", "Si", "Si", "Zr", "Zr", "Zr", "Zr", "Zr", "S", "S", "S", "S", "S", "S", "S", "S", "S", "S", "Zr", "Zr", "Zr", "Zr", "Zr", "Si", "Si", "Si", "Si", "Si", "Si", "Si", "Si", "Si", "Si", "Zr", "Zr", "Zr", "Zr", "Zr", "S", "S", "S", "S", "S"], "positions_A": [[1.225, 9.456, 24.614], [1.225, 10.899, 24.626], [3.723, 9.456, 24.614], [3.723, 10.899, 24.624], [2.474, 11.622, 24.642], [2.474, 13.064, 24.673], [1.226, 13.785, 24.633], [1.225, 15.228, 24.631], [-0.025, 15.949, 24.606], [-0.025, 17.393, 24.588], [4.974, 11.619, 24.612], [4.974, 13.063, 24.599], [3.722, 13.785, 24.632], [3.723, 15.228, 24.629], [2.474, 15.95, 24.637], [2.474, 17.392, 24.639], [1.226, 18.114, 24.606], [1.224, 19.557, 24.601], [-0.025, 20.28, 24.601], [-0.025, 21.723, 24.626], [3.723, 18.114, 24.606], [3.724, 19.557, 24.601], [2.474, 20.278, 24.6], [2.474, 21.721, 24.597], [2.499, 2.597, 21.248], [-0.0, -0.0, 21.25], [2.499, 7.79, 21.249], [-0.0, 5.2, 21.248], [-0.001, 10.392, 21.247], [-0.0, 2.598, 20.297], [-0.0, 12.988, 20.3], [-0.0, 7.793, 20.298], [2.499, 5.195, 20.298], [2.499, 10.391, 20.296], [1.249, 1.299, 18.148], [1.25, 11.689, 18.147], [1.25, 6.494, 18.147], [3.749, 3.897, 18.147], [-1.25, 9.091, 18.147], [1.25, 3.896, 18.15], [3.749, 1.299, 18.15], [1.25, 9.091, 18.15], [3.749, 6.494, 18.15], [-1.25, 11.689, 18.15], [2.499, 2.598, 15.97], [0.0, 0.0, 15.97], [2.499, 7.792, 15.97], [0.0, 5.195, 15.97], [0.0, 10.39, 15.97], [0.0, 2.598, 15.111], [0.0, 12.987, 15.111], [0.0, 7.792, 15.111], [2.499, 5.195, 15.111], [2.499, 10.39, 15.111], [2.499, 2.598, 13.155], [0.0, 0.0, 13.155], [2.499, 7.792, 13.155], [0.0, 5.195, 13.155], [0.0, 10.39, 13.155], [0.0, 2.598, 12.296], [0.0, 12.987, 12.296], [0.0, 7.792, 12.296], [2.499, 5.195, 12.296], [2.499, 10.39, 12.296], [1.25, 1.299, 10.117], [1.25, 11.689, 10.117], [1.25, 6.494, 10.117], [3.749, 3.896, 10.117], [-1.25, 9.091, 10.117], [1.25, 3.896, 10.117], [3.749, 1.299, 10.117], [1.25, 9.091, 10.117], [3.749, 6.494, 10.117], [-1.25, 11.689, 10.117], [2.499, 2.598, 7.968], [0.0, 0.0, 7.968], [2.499, 7.792, 7.968], [0.0, 5.195, 7.968], [0.0, 10.39, 7.968], [0.0, 2.598, 7.009], [0.0, 12.987, 7.009], [0.0, 7.792, 7.009], [2.499, 5.195, 7.009], [2.499, 10.39, 7.009]]}}], "run_times": ["starting structure from the learned potential PET-MAD, 2 runs (84 to 116 atoms): 37 to 40 s each on 16 vCPUs (AMD EPYC).", "r²SCAN+rVV10 relaxation in our DFT code (116 atoms): 179 s on 60 vCPUs (AMD EPYC).", "r²SCAN+rVV10 single point in our DFT code, 2 runs (84 to 116 atoms): 82 to 92 s each on 60 vCPUs (AMD EPYC).", "r²SCAN+rVV10 single points on the whole and its two parts in our DFT code (116 atoms): 93 s on 60 vCPUs (AMD EPYC).", "r²SCAN+rVV10 relaxation in our DFT code (84 atoms): 437 s on 16 vCPUs (Intel Xeon).", "r²SCAN+rVV10 single points on the whole and its two parts in our DFT code (84 atoms): 93 s on 16 vCPUs (AMD EPYC)."]}